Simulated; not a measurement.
{"formula": "BaZrO3", "space_group": "I4/mcm", "property": "phonon-limited carrier mobility", "of": {"carriers": "electrons"}, "method": {"name": "An attempt at the iterated Boltzmann equation with all phonons and electron–phonon matrix elements in PBEsol at the structure given, dipoles and quadrupoles included, on bands that our own script fitted to HSE06's, with spin–orbit coupling in the bands but not in the permittivities", "program": "ABINIT 10.8.3, and our DFT code for HSE06's bands", "known_error": "In our tests it found imaginary phonons in several crystals that exist at 300 K, among them halides of silver and thallium, and cubic perovskites."}, "notes": ["In an oxide whose conduction band is made of d states, as this one's may be, the electrons drag a distortion of the lattice along. This calculation leaves that out, and gave two such oxides five and eight times their measured mobilities.", "The remaining notes are on the crystal's structure and ground state.", "The gap in r²SCAN is typically 20 to 30% too narrow, by our tests."], "caution": "Some of these results are doubtful; see the notes after them.", "structure": {"cell": {"a": 5.945, "c": 8.412}, "sites": [["Ba", "4b", 0, 0.5, 0.25], ["Zr", "4c", 0, 0, 0], ["O", "4a", 0, 0, 0.25], ["O", "8h", 0.2428, 0.7428, 0]], "relaxed_in": "r²SCAN", "starting_structure": "a calculated one from the Materials Project"}, "values": {"drift_mobility_300K_cm2_per_V_s": null}, "measured": ["The measured static permittivity is 36, by dielectric measurements, on a polycrystal, for the crystal whose published structure has space group Pm-3m (Levin et al., Journal of Solid State Chemistry, 2003).", "A static permittivity can change greatly with temperature where a phonon is soft."], "ground_state": {"method": "r²SCAN", "program": "our DFT code", "energy_above_hull_meV_per_atom": 0, "magnetic_order": "none"}, "notes_on_the_results": {"notes": ["No value is given, since the crystal has imaginary phonons in PBEsol at this structure, which wasn't relaxed in PBEsol. The crystal may distort, or be held by its atoms' own motion, or PBEsol may be wrong at this structure.", "The run's numbers follow all the same, and may be far off. Its mobility at 300 K came out at 57 cm²/(V s) as a mean over directions, with 55 in the basal plane and 60 along c. The imaginary phonons, which reach about 7.9i meV, are left out of the scattering. Real phonons near zero energy scatter too strongly, since nothing here stiffens them as the atoms' own motion would at 300 K.", "The electrons lie in one valley at Γ. The band nearest the gap holds 73% of the electrons, and the next bands hold the rest.", "Averaged over the electrons at 300 K, their conductivity mass is 0.59 mₑ as a mean over directions and their density-of-states mass 0.98 mₑ. The mobility and that conductivity mass imply that they lose their momentum every 19 fs.", "With PBEsol's gap widened by 1.56 eV, as much as HSE06 widens it, and without spin–orbit coupling, the electronic permittivity is 4.3 as a mean over directions. The highest phonon has 97 meV.", "With a third as many wavevectors for the carriers, the mobility is 12% higher, so a finer mesh would probably lower it further."]}, "run_times": {"this_property": ["ABINIT, PBEsol search for band valleys with its ground state (10 atoms, bands with spin–orbit coupling): 57 min on 32 vCPUs (Intel Xeon).", "ABINIT, PBEsol DFPT electron–phonon coupling with its ground state and iterative Boltzmann mobilities, completed despite an imaginary phonon (10 atoms, 3×3×3 q-mesh, k-meshes up to 34×34×34 near the band edge, bands with spin–orbit coupling): 5.9 h on 60 vCPUs (AMD EPYC)."]}}